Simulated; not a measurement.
{"reaction": "In(NEt2)3 → In(NEt2)2 + NEt2", "what": "Loss of NEt2 from tris(diethylamido)indium as a radical, in the gas", "ligands": {"NEt2": "diethylamido"}, "about": "Each species is calculated as one uncharged molecule in vacuum, in its lowest form found, whatever its form in a real solid, liquid or vapour. Molecules are chosen to fill series, and some have never been made.", "series": ["Loss of NEt2 from M(NEt2)3 as a radical, in the gas", "Loss of X from InX3 as a radical, in the gas", "Loss of NEt2 from In(NEt2)Z2 as a radical, in the gas"], "method": {"program": "The DFT code, in Gaussian basis sets, with all electrons and scalar relativity (X2C).", "structures": "Shapes, conformers and spins were searched with the learned potential OrbMol-v2. The lowest few of each spin were then relaxed in PBE0-D3(BJ), which also gave the harmonic vibrations. That used x2c-TZVPPall on C and H, and the energies' basis on other atoms.", "energies": "Single points on those structures, each with a search for lower electronic states, in x2c-TZVPPall (quadruple zeta from K on) with added diffuse functions, and with no counterpoise correction. Open shells are unrestricted, and so is a singlet where that lowers it. Each species has the spin that is lowest in ωB97M-V, which is the main method. ωB97M(2) is a double hybrid.", "CCSD(T)": "On restricted Hartree–Fock orbitals, in x2c-TZVPPall, plus MP2's change on going to x2c-QZVPPall with added diffuse functions. Hf to Hg instead have cc-pwCVTZ-PP and cc-pwCVQZ-PP, with core potentials. The valence is correlated, with any shells just under it, and the rest is frozen. It isn't extrapolated to a complete basis.", "thermal_terms": "An ideal gas at 1 bar, of rigid rotors with PBE0-D3(BJ)'s unscaled harmonic vibrations. The entropy of modes under about 100 cm⁻¹ is damped by Grimme's formula. Only one conformer counts, so entropies and free energies of floppy molecules are rough. All the methods share these terms, and the spin–orbit shift.", "charges_and_bond_orders": "Intrinsic charges and spin populations come from the DFT code's own form of intrinsic atomic orbitals, and bond orders are Wiberg–Mayer indices in similar orbitals.", "spin_orbit_coupling": "Its shift is that of self-consistent two-component PBE0, in a triple-zeta basis with spin–orbit core potentials on heavy atoms. A light degenerate radical has its first-order lowering instead, and a free F, Cl or Br atom has its hydride's shift plus that lowering (an atom's from the DFT code's built-in PBE atom)."}, "check_against_measurements": "This reaction counts as unchecked, as the check had too few cases like it. On 36 measured main-group bond enthalpies (nearly all to H, halogens or alkyls, and none of them to Ga or In), ωB97M-V is off by a mean of 10 kJ/mol (3.1%), and passes the marks that were set beforehand.", "check_of_the_search": "Of 139 random reactions that were searched again, with 2.5 times the effort and other random starts, 0 of 263 species and 2 of 32 saddles came out over 4 kJ/mol lower. The largest fall in a barrier was 41 kJ/mol (13%). The reaction enthalpies moved by a mean of 0.1 kJ/mol (0.04%). That leaves out 1 whose repeat hadn't ended.", "products_less_reactants": {"enthalpy_at_298_K_kJ_per_mol": {"ωB97M-V": 236.2, "PBE0-D3(BJ)": 211.5, "r²SCAN-D4": 188.7, "ωB97M(2)": 240.2, "CCSD(T)": 238.9}, "agreement": "The 5 values agree on its sign. They span 51 kJ/mol, or 22% of ωB97M-V's.", "its_parts_kJ_per_mol": {"ωB97M-V electronic energy": 248.8, "spin–orbit shift": 0.1, "PBE0-D3(BJ) zero-point energy": -14.1, "heating to 298 K": 1.4}, "PBE0-D3(BJ)_entropy_at_298_K_J_per_mol_K": 212, "ωB97M-V_Gibbs_energy_at_1_bar_kJ_per_mol": {"298 K": 173, "500 K": 129, "700 K": 85}, "D3(BJ)_dispersion's_part_of_PBE0's_value_kJ_per_mol": 30.2}, "the_broken_bond_in_PBE0-D3(BJ)": {"ligand": "NEt2", "distances_Å": {"In–N": 2.055}, "bond_order": 0.81, "relaxed_force_constant_N_per_m": 213, "ligand's_intrinsic_charge_e": -0.33, "ligand's_Bader_charge_e": -0.53, "electronic_energy_to_part_the_unrelaxed_fragments_kJ_per_mol": 236, "their_relaxation_afterwards_kJ_per_mol": {"the rest": -10, "the ligand": -3}}, "ceilings_on_the_rate": {"method": "A rough ceiling, as no path was searched: the equilibrium constant, times the rate at which the two products would rejoin if every collision of hard spheres 5 Å across did so, and at most kT/h. A barrier to rejoining, a change of spin or the need to line up makes the real rate lower, perhaps by powers of ten. It's the forward rate alone, in the high-pressure limit, so a small molecule at a reactor's pressure can be far slower, and a surface far faster. The rates aren't checked against measurements, and an error of 10 kJ/mol changes one 8-fold at 300 °C. The methods share their entropies, whose error can be tenfold too, and isn't in the spread.", "200 °C": {"log10_of_the_rate_per_s": {"ωB97M-V": -5.2, "PBE0-D3(BJ)": -2.4, "r²SCAN-D4": 0.1, "ωB97M(2)": -5.6, "CCSD(T)": -5.5}, "spread_across_methods_in_powers_of_ten": 5.7, "in_ωB97M-V": {"set_by": "the products' parting", "ΔH_kJ_per_mol": 235, "log10_of_the_prefactor_of_exp(−ΔH/RT)_per_s": 20.8}}, "300 °C": {"log10_of_the_rate_per_s": {"ωB97M-V": -0.6, "PBE0-D3(BJ)": 1.6, "r²SCAN-D4": 3.7, "ωB97M(2)": -1.0, "CCSD(T)": -0.9}, "spread_across_methods_in_powers_of_ten": 4.7, "in_ωB97M-V": {"set_by": "the products' parting", "ΔH_kJ_per_mol": 234, "log10_of_the_prefactor_of_exp(−ΔH/RT)_per_s": 20.7}}, "400 °C": {"log10_of_the_rate_per_s": {"ωB97M-V": 2.6, "PBE0-D3(BJ)": 4.5, "r²SCAN-D4": 6.3, "ωB97M(2)": 2.3, "CCSD(T)": 2.4}, "spread_across_methods_in_powers_of_ten": 4.0, "in_ωB97M-V": {"set_by": "the products' parting", "ΔH_kJ_per_mol": 233, "log10_of_the_prefactor_of_exp(−ΔH/RT)_per_s": 20.6}}}, "species": [{"species": "In(NEt2)3", "name": "tris(diethylamido)indium", "formula": "C12H30InN3", "spin": "singlet", "starts_relaxed": {"by the learned potential": 48, "by DFT, until clearly higher": 2}, "in_PBE0-D3(BJ)": {"bonds_to_the_centre": [{"ligand": "NEt2", "count": 2, "distances_Å": {"In–N": 2.035}, "bond_order": 0.89, "relaxed_force_constant_N_per_m": 243, "ligand's_intrinsic_charge_e": -0.32}, {"ligand": "NEt2", "count": 1, "distances_Å": {"In–N": 2.055}, "bond_order": 0.81, "relaxed_force_constant_N_per_m": 213, "ligand's_intrinsic_charge_e": -0.33}], "angles_degrees": {"N–In–N": [111, 124, 125]}, "centre's_charge_e": {"intrinsic": 0.97, "Bader": 1.59}, "dipole_moment_D": 0.62, "highest_filled_level_eV": -5.47, "orbital_gap_eV": 5.03, "zero_point_energy_kJ_per_mol": 1087.4, "entropy_at_298_K_J_per_mol_K": 673, "strongest_harmonic_infrared_bands_[cm⁻¹,km/mol]": [[1204, 168], [2914, 206], [2967, 282], [2979, 161], [3105, 215]], "atoms_Å": "In 0.000 0.000 0.000; C -1.259 -3.523 0.559; C -0.354 -2.634 1.404; N 0.591 -1.831 0.662; C 1.633 -2.590 0.013; C 2.810 -1.724 -0.386; H -1.871 -2.919 -0.116; H -1.932 -4.107 1.192; H -0.681 -4.223 -0.047; H 0.199 -3.266 2.115; H -0.983 -1.972 2.007; H 1.278 -3.142 -0.873; H 1.980 -3.361 0.719; H 3.590 -2.321 -0.863; H 3.238 -1.235 0.492; H 2.510 -0.947 -1.096; C -0.184 -1.195 -2.982; C 0.053 0.298 -3.031; N 0.560 0.835 -1.792; C 0.777 2.259 -1.868; C 1.475 2.807 -0.642; H -0.516 -1.567 -3.952; H -0.962 -1.458 -2.256; H 0.726 -1.730 -2.706; H 0.777 0.514 -3.832; H -0.883 0.800 -3.338; H -0.161 2.820 -2.034; H 1.399 2.465 -2.752; H 0.865 2.677 0.258; H 1.668 3.875 -0.746; H 2.431 2.301 -0.485; C 0.230 1.895 3.321; C -0.753 0.846 2.813; N -1.110 0.962 1.419; C -1.900 2.125 1.097; C -2.635 1.970 -0.220; H -0.162 2.906 3.194; H 1.177 1.830 2.779; H 0.438 1.750 4.384; H -1.668 0.895 3.423; H -0.322 -0.145 2.985; H -2.638 2.273 1.899; H -1.310 3.057 1.063; H -3.234 2.854 -0.443; H -1.935 1.836 -1.051; H -3.297 1.102 -0.188"}}, {"species": "In(NEt2)2", "name": "bis(diethylamido)indium", "formula": "C8H20InN2", "spin": "doublet", "⟨S²⟩_in_ωB97M-V": 0.762, "starts_relaxed": {"by the learned potential": 48, "by DFT, until clearly higher": 2}, "in_PBE0-D3(BJ)": {"bonds_to_the_centre": [{"ligand": "NEt2", "count": 1, "distances_Å": {"In–N": 2.079}, "bond_order": 0.93, "relaxed_force_constant_N_per_m": 151, "ligand's_intrinsic_charge_e": -0.3}, {"ligand": "NEt2", "count": 1, "distances_Å": {"In–N": 2.149}, "bond_order": 0.85, "relaxed_force_constant_N_per_m": 116, "ligand's_intrinsic_charge_e": -0.22}], "angles_degrees": {"N–In–N": [105]}, "centre's_charge_e": {"intrinsic": 0.51, "Bader": 0.92}, "centre's_intrinsic_spin_population": 0.49, "dipole_moment_D": 0.75, "highest_filled_level_eV": -5.13, "orbital_gap_eV": 2.46, "zero_point_energy_kJ_per_mol": 720.7, "entropy_at_298_K_J_per_mol_K": 548, "strongest_harmonic_infrared_bands_[cm⁻¹,km/mol]": [[1374, 138], [2942, 423], [2954, 118], [2968, 130], [3100, 101]], "atoms_Å": "In 0.000 0.000 0.000; C 0.766 -2.849 1.510; C 1.673 -2.619 0.320; N 1.649 -1.257 -0.146; C 2.654 -0.963 -1.144; C 2.455 -1.634 -2.499; H 0.854 -3.874 1.874; H -0.283 -2.684 1.246; H 1.020 -2.171 2.328; H 1.411 -3.344 -0.467; H 2.708 -2.865 0.612; H 2.687 0.120 -1.289; H 3.640 -1.260 -0.749; H 3.253 -1.354 -3.191; H 2.453 -2.722 -2.417; H 1.501 -1.330 -2.939; C 1.844 2.242 1.419; C 1.105 2.874 0.259; N 0.676 1.908 -0.722; C -0.064 2.526 -1.793; C -0.452 1.540 -2.873; H 1.178 1.619 2.026; H 2.662 1.612 1.065; H 2.256 3.006 2.081; H 1.776 3.590 -0.243; H 0.264 3.479 0.639; H -0.962 3.053 -1.428; H 0.572 3.308 -2.237; H -0.949 2.043 -3.704; H -1.150 0.785 -2.492; H 0.429 1.025 -3.262"}}, {"species": "NEt2", "name": "diethylaminyl radical", "formula": "C4H10N", "smiles": "CC[N]CC", "spin": "doublet", "⟨S²⟩_in_ωB97M-V": 0.754}], "run_times": ["search over shapes, conformers and spins, with the learned potential OrbMol-v2, 3 runs (15 to 46 atoms): 29 to 957 s each on 4 vCPUs (AMD EPYC).", "PBE0-D3(BJ) relaxations and vibrations, in the DFT code, 2 runs (31 to 46 atoms): 613 to 839 s each on 16 vCPUs (AMD EPYC, Intel Xeon).", "single points in four functionals, with PBE0's charges and bond orders, in the DFT code, 2 runs (31 to 46 atoms): 244 to 462 s each on 16 vCPUs (AMD EPYC).", "PBE0-D3(BJ) relaxations and vibrations, in the DFT code (15 atoms): 48 s on 4 vCPUs (AMD EPYC).", "single points in four functionals, with PBE0's charges and bond orders, in the DFT code (15 atoms): 64 s on 4 vCPUs (AMD EPYC).", "PBE0 single points without and with spin–orbit coupling, in the DFT code (46 atoms): 46 s on 16 vCPUs (AMD EPYC).", "CCSD(T) in a triple-zeta basis, and MP2 in a quadruple-zeta one, in the DFT code, 2 runs (31 to 46 atoms): 190 to 217 s each on one H200.", "PBE0 single points without and with spin–orbit coupling, in the DFT code (31 atoms): 196 s on 8 vCPUs (AMD EPYC).", "PBE0 single points without and with spin–orbit coupling, in the DFT code (15 atoms): 57 s on 4 vCPUs (AMD EPYC).", "CCSD(T) in a triple-zeta basis, and MP2 in a quadruple-zeta one, in the DFT code (15 atoms): 129 s on 16 vCPUs (AMD EPYC).", "PBE0-D3(BJ) single points of the two unrelaxed fragments, in the DFT code (31 atoms): 21 s on 16 vCPUs (AMD EPYC)."]}